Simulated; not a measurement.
{"formula": "Sc4Cr2In3C3", "space_group": "C2/c", "property": "Bader charges", "method": {"name": "r²SCAN, with Bader's analysis of the density", "program": "our DFT code", "known_error": "In our tests on over 100 crystals, our DFT code's and VASP's mean charges of an element differed by 0.01 e in the median, and by about 0.3 e at most, in perchlorates, where our DFT code's match a calculation with all the electrons."}, "notes": ["A Bader charge is not an oxidation state: in a salt it's usually smaller, and in an alloy it also counts how the atoms share the space.", "Our own script averages the atoms' charges, and gives any maximum of the density on a bond between two like atoms of a non-metal or metalloid to those atoms.", "Electrons between the atoms, as in an electride, count as an atom's unless the density has a maximum there.", "The remaining notes are on the crystal's structure and ground state.", "r²SCAN puts the magnetic metals Cr, Fe and Co too low in energy beside many of their compounds, so one that has been made can seem unstable, most of all where that element is among its competing phases.", "r²SCAN can give a metal moments that are too large, or that the real one lacks, and can choose the wrong order."], "values": {"mean_charges_e": {"Sc": 1.6, "Cr": 0.92, "In": -0.76, "C": -1.98}, "mean_basin_volumes_Å3": {"Sc": 10.7, "Cr": 12.4, "In": 28.4, "C": 14.9}}, "structure": {"cell": {"a": 9.676, "b": 5.592, "c": 14.965, "beta": 102.61}, "sites": [["Sc", "8f", 0.1119, 0.0769, 0.0836], ["Sc", "8f", 0.2187, 0.086, 0.4164], ["Cr", "8f", 0.0634, 0.4132, 0.9317], ["In", "4e", 0, 0.8887, 0.25], ["In", "8f", 0.1531, 0.4293, 0.2483], ["C", "4c", 0.25, 0.25, 0], ["C", "8f", 0.0787, 0.264, 0.5]], "relaxed_in": "r²SCAN", "starting_structure": "a calculated one from the Open Quantum Materials Database"}, "ground_state": {"method": "r²SCAN", "program": "our DFT code", "energy_above_hull_meV_per_atom": 38, "magnetic_order": "antiferromagnetic"}, "run_times": {"this_property": ["Our DFT code, r²SCAN single point with Bader charges (24 atoms, 243 k-points, spin-polarised): 6.4 min on 16 vCPUs (Intel Xeon)."]}}